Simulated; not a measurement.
{"formula": "SrLaMg4Pt2", "space_group": "Amm2", "property": "Bader charges", "method": {"name": "r²SCAN, with Bader's analysis of the density", "program": "our DFT code", "known_error": "In our tests on over 100 crystals, our DFT code's and VASP's mean charges of an element differed by 0.01 e in the median, and by about 0.3 e at most, in perchlorates, where our DFT code's match a calculation with all the electrons."}, "notes": ["A Bader charge is not an oxidation state: in a salt it's usually smaller, and in an alloy it also counts how the atoms share the space.", "Our own script averages the atoms' charges, and gives any maximum of the density on a bond between two like atoms of a non-metal or metalloid to those atoms.", "Electrons between the atoms, as in an electride, count as an atom's unless the density has a maximum there.", "The values leave out spin–orbit coupling."], "structure": {"cell": {"a": 8.274, "b": 4.293, "c": 10.79}, "sites": [["Sr", "2a", 0, 0, 0], ["La", "2b", 0.5, 0, 0.1159], ["Mg", "4c", 0.191, 0, 0.7184], ["Mg", "4c", 0.3064, 0, 0.3962], ["Pt", "2a", 0, 0, 0.2827], ["Pt", "2b", 0.5, 0, 0.8281]], "relaxed_in": "r²SCAN", "starting_structure": "a calculated one from the Open Quantum Materials Database"}, "values": {"mean_charges_e": {"Sr": 1.26, "La": 1.23, "Mg": 1.04, "Pt": -3.32}, "mean_basin_volumes_Å3": {"Sr": 20.7, "La": 27.2, "Mg": 13.0, "Pt": 45.9}}, "ground_state": {"method": "r²SCAN", "program": "our DFT code", "energy_above_hull_meV_per_atom": 11, "magnetic_order": "none"}, "run_times": {"this_property": ["Our DFT code, r²SCAN single point with Bader charges (8 atoms, 480 k-points): 35 s on 4 vCPUs (AMD EPYC)."]}}